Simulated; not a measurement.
{"formula": "RbYSnCl6", "space_group": "P312", "property": "effective masses", "method": {"name": "r²SCAN+rVV10 without spin–orbit coupling or phonons, as the bare bands' conductivity masses, averaged over each edge's carriers at 300 K", "program": "The DFT code and BoltzTraP2 26.3.1", "known_error": "We have no test on bands as narrow as its holes', whose masses depend strongly on the functional, and whose real carriers often hop as small polarons, while in our tests the electrons' masses of 12 semiconductors were 8% off HSE06's."}, "notes": ["A carrier's mass is the harmonic mean over directions.", "The distance to the next band is the least at one k-point, among the states within 0.1 eV of the edge.", "Spin–orbit coupling on its heavy atoms can change the masses markedly.", "Coordinates of k are in the reciprocal axes of the conventional cell.", "The remaining notes are on the crystal's structure and ground state.", "The gap of a halide in r²SCAN+rVV10 is typically 25 to 35% too narrow, by our tests.", "With spin–orbit coupling a gap in r²SCAN+rVV10 is usually too narrow, so it needn't be nearer the real one than the gap without."], "values": {"electron_mass_mₑ": 2.8, "electron_masses_by_direction_mₑ": {"in the ab plane": 2.7, "along c": 3.1}, "electron_density_of_states_mass_mₑ": 3.6, "effective_density_of_conduction_states_at_300_K_per_cm3": 1.7e+20, "conduction_bottom_at": "A", "distance_to_the_next_conduction_band_eV": 0.06, "hole_mass_mₑ": 7.4, "hole_masses_by_direction_mₑ": {"in the ab plane": 6.9, "along c": 8.8}, "hole_density_of_states_mass_mₑ": 7.8, "effective_density_of_valence_states_at_300_K_per_cm3": 5.5e+20, "valence_top_at": "near k = (0.67, −0.33, 0.24)", "distance_to_the_next_valence_band_eV": 1.46}, "structure": {"cell": {"a": 7.216, "c": 6.638}, "sites": [["Rb", "1a", 0, 0, 0], ["Y", "1d", "1/3", "2/3", 0.5], ["Sn", "1f", "2/3", "1/3", 0.5], ["Cl", "6l", 0.0198, 0.3829, 0.2711]], "relaxed_in": "r²SCAN+rVV10", "starting_structure": "a calculated one from the Alexandria database"}, "ground_state": {"method": "r²SCAN+rVV10", "program": "dft", "energy_above_hull_meV_per_atom": 53, "magnetic_order": "none"}, "run_times": {"this_property": ["r²SCAN+rVV10 single point with band energies, 2 runs (9 atoms, 4×4×4 k-mesh): 9 s (bands at 1 k-point) and 19 s (bands at 37 k-points) on 4 vCPUs (Intel Xeon).", "r²SCAN+rVV10 single point with band energies, 3 runs (9 atoms, 4×4×4 k-mesh): from 6 s (bands at 140 k-points) to 23 s (bands at 320 k-points) on 16 vCPUs (AMD EPYC), summing to 41 s.", "BoltzTraP2, band interpolation and Boltzmann transport (9 atoms, 6 bands, 145 irreducible k-points): 4 s on 4 vCPUs (AMD EPYC).", "Together these used 13 vCPU-minutes."]}}